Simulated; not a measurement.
{"formula": "TlBr", "space_group": "Pm-3m", "property": "an insulator's quasiparticle gap, with spin–orbit coupling", "method": {"name": "G₀W₀ with spin–orbit coupling, starting from the crystal as relaxed in r²SCAN+rVV10", "program": "dft", "run_in": "G₀W₀ with spin–orbit coupling", "as_run": ["G₀W₀ from r²SCAN, by the DFT code, on the structure that r²SCAN+rVV10 relaxed in the DFT code, with the screening's full dependence on frequency and without phonons. Each band edge is then moved as spin–orbit coupling moves it in r²SCAN."], "by_quantity": ["band gap, least direct gap: G₀W₀ from r²SCAN, plus r²SCAN's shift by spin–orbit coupling"], "in_general": "One step of many-body perturbation theory corrects the band edges, usually r²SCAN's. With elements beyond Ni, each then moves as spin–orbit coupling moves it in r²SCAN. Excitons and phonons are left out. On 23 heavy-atom crystals it missed measured gaps by 0.2 eV on average and 0.9 at worst, mostly too wide. Beyond those, CsF's was 0.8 too narrow. Copper's filled d levels make gaps about 1 eV too narrow, probably partly because our basis is incomplete. The DFT code calculates the quasiparticle levels, and r²SCAN's with and without the coupling. Our own scripts extrapolate the first in plane waves and k-points, interpolate them onto the crystal's denser bands, and add the coupling's effect.", "caveats": ["No parameter was fitted to measurement, but r²SCAN is G₀W₀'s usual start here because it came nearest to measured gaps in tests, which may have included this crystal."]}, "notes": ["G₀W₀ from r²SCAN, by the DFT code, on the structure that r²SCAN+rVV10 relaxed in the DFT code, with the screening's full dependence on frequency and without phonons. Each band edge is then moved as spin–orbit coupling moves it in r²SCAN."], "structure": {"cell": {"a": 3.946}, "sites": [["Tl", "1a", 0, 0, 0], ["Br", "1b", 0.5, 0.5, 0.5]], "relaxed_in": "r²SCAN+rVV10", "starting_structure": "a measured one from the Crystallography Open Database"}, "values": {"band_gap_by_G₀W₀_plus_r²SCAN's_shift_by_spin–orbit_coupling_in_eV": 2.64, "least_direct_gap_by_G₀W₀_plus_r²SCAN's_shift_by_spin–orbit_coupling_in_eV": 3.05, "excess_of_the_least_direct_gap_over_the_band_gap_by_G₀W₀_plus_r²SCAN's_shift_by_spin–orbit_coupling_in_eV": 0.41}, "notes_on_the_results": {"notes": ["Band gap in G₀W₀, with spin–orbit coupling: 2.64 eV, indirect, from X to R. The least direct gap is 3.05 eV, at X. Without the coupling the band gap is 3.27 eV, and direct. The steps and the error that follow are of that gap.", "In r²SCAN without rVV10, G₀W₀'s two edge states lie 2.23 eV apart. With bare exact exchange in place of r²SCAN's exchange and correlation they would lie 7.4 eV apart, so screening takes back 4.1 eV. The quasiparticles' weights Z are 0.79 at the top and 0.82 at the bottom.", "Convergence: 256 k-points, with the screening and the empty bands cut off at 100 eV, give an unconverged 2.98 eV. Extrapolating the mesh, from 128 and 256 points, changes that by 0.00 eV. Extrapolating the basis, by runs with harder PAW files and cutoffs of up to 600 eV on a coarser mesh, changes it by +0.28 eV. The numerical error is about ±0.06 eV, mostly from the basis."], "on_the_method": {"caveats": ["The numerical error is about ±0.06 eV, mostly from the basis."], "uncertainty_of_the_calculation": {"band gap": "0.06 eV"}}}, "run_times": {"this_calculation": ["G₀W₀@r²SCAN quasiparticle energies with their ground state, 6 runs (2 atoms): from 3 s (2×2×2 k-mesh, 150 bands, 100 eV screening cutoff) to 2.4 min (2×2×2 k-mesh, 1,135 bands, 400 eV screening cutoff) on 4 vCPUs (Intel Xeon), summing to 4.4 min.", "G₀W₀@r²SCAN quasiparticle energies with their ground state (2 atoms, 2×2×2 k-mesh, 2,070 bands, 600 eV screening cutoff): 5.3 min on 16 vCPUs (Intel Xeon).", "r²SCAN+rVV10 single point with band energies (2 atoms, 128 k-points, bands at 17 k-points): 2 s on 4 vCPUs (Intel Xeon).", "r²SCAN single point, 2 runs (2 atoms): 1 s (128 k-points) and 1 s (686 k-points) on 4 vCPUs (Intel Xeon).", "r²SCAN single point with band energies, 2 runs (2 atoms, 128 k-points): 1 s (bands at 45 k-points) and 1 s (bands at 6 k-points) on 4 vCPUs (Intel Xeon).", "r²SCAN+SOC single point with band energies (2 atoms, 128 k-points, with a search for the band edges over many further k-points): 7 s on 4 vCPUs (Intel Xeon).", "Together these used 1.7 vCPU-hours."]}}